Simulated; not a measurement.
{"formula": "AuGaS2", "space_group": "Cc", "property": "point defect", "of": {"defect": "Fe on Ga's site"}, "method": {"name": "r²SCAN supercell at one k-point, searched from several starting structures in PBEsol, corrected for its size, and set against HSE06's band edges", "program": "VASP 6.6.1, with our DFT code for the band edges and the permittivity, and pydefect 0.10.1 for the correction", "known_error": "Twenty-nine levels of Ti to Cu, nearly all in tetrahedral semiconductors, were 0.2 eV from measured ones on average, but both in gaps of over 3.5 eV were 0.8 too high; formation energies were 0.5 eV off for Schottky and Frenkel pairs, nearly all in halides, and a like calculation of neutral oxygen vacancies was 0.8 eV off."}, "notes": ["Charges from +1 to −3 were calculated, in a supercell of 48 atoms whose images lie 10.6 Å apart. There, at one mean-value k-point, away from Γ, VASP relaxed 27 defect structures with PBEsol, and then, with r²SCAN, the best at each charge that the defect held. A relaxation stops, often at its first step in the second functional, once it is predicted to gain under 4 meV more in the first or 8 meV in the second, and that gain is counted. One that runs out of steps may have up to 50 meV left. The size correction (after Kumagai and Oba) uses a static permittivity of 8.5 to 10.8 by axis.", "Where Fe has a partly filled d or f shell, its levels are less sure, since r²SCAN misplaces such a shell.", "The remaining notes are on the crystal's structure and ground state.", "The gap in r²SCAN is typically 20 to 30% too narrow, by our tests.", "With spin–orbit coupling a gap in r²SCAN is usually too narrow, so it needn't be nearer the real one than the gap without."], "caution": "Some of these results are doubtful; see the notes after them.", "structure": {"cell": {"a": 8.648, "b": 8.611, "c": 6.265, "beta": 131.18}, "sites": [["Au", "4a", 0, 0.0125, 0], ["Ga", "4a", 0.0865, 0.3797, 0.4597], ["S", "4a", 0.1691, 0.38, 0.1793], ["S", "4a", 0.2568, 0.1706, 0.7707]], "relaxed_in": "r²SCAN", "starting_structure": "a calculated one from the Alexandria database"}, "values": {"host_band_gap_eV": 2.15, "stable_charges": [0, -1], "transition_levels": [{"charges": "0/-1", "above_valence_band_eV": 0.77, "below_conduction_band_eV": 1.38}], "formation_energy_with_fermi_level_at_valence_band_top_eV": {"0": 0.42, "-1": 1.18, "-2": 3.52, "-3": 6.47}, "formation_energy_with_fermi_level_in_mid_gap_eV": 0.11, "growth_for_these_energies": {"favours_the_defect": "most", "chemical_potentials_from_elements_at_0_K_eV": {"Fe": -0.88, "Ga": -1.53}, "in_equilibrium_with": ["the phases into which the crystal would decompose, in its place", "elemental Au", "solid Au₂S from the Materials Project", "solid Ga₂S₃ from the Materials Project", "solid FeS₂ from the Materials Project"]}, "unpaired_electrons": {"0": 5, "-1": 4}, "capture_of_a_carrier": {"charge_before": 0, "captures": "electron", "zero_phonon_line_eV": 1.38, "relaxation_energy_eV": 0.16, "mean_phonon_energy_meV": 32, "huang_rhys_factor": 5.0, "classical_barrier_to_nonradiative_capture_eV": 2.39, "emission_peak_if_radiative_eV": 1.22, "emission_width_at_300_K_eV": 0.22}}, "ground_state": {"method": "r²SCAN", "program": "our DFT code", "energy_above_hull_meV_per_atom": 34, "magnetic_order": "none"}, "notes_on_the_results": {"notes": ["Aligned by the mean electrostatic potential, HSE06's valence-band top lies 0.33 eV below r²SCAN's, and its conduction-band bottom 0.09 eV above r²SCAN's, whose gap is 1.72 eV with the supercell's settings. These values leave out spin–orbit coupling, which narrows the ground state's gap by 0.15 eV. Unless it is said below, a deep level stays put while those edges move, so its depth changes by that edge's shift.", "At a charge of −1, with four unpaired electrons and 91% of the atoms' spin on one Fe, it has 4 S at 2.31 to 2.34 Å, where Ga had 4 S at 2.29 to 2.33 Å. At a charge of 0, with five unpaired electrons and 82% of the atoms' spin on one Fe, it has 4 S at 2.29 to 2.33 Å, where Ga had 4 S at 2.29 to 2.33 Å.", "These energies put the crystal 34 meV per atom above its competing phases of other formulas, so it is taken as level with them, which narrows the chemical potentials' range or fixes them.", "At a charge of 0 the defect can capture an electron from the conduction-band bottom, which frees 1.38 eV. The atoms then move, by 2.0 amu^½ Å in mass-weighted distance, and give 0.16 eV to phonons, so the emission peaks at 1.22 eV. Of that relaxation, 0.07 eV is the correction for the cell's size, mostly for the ions' polarisation beyond it. The motion and its forces are only those within the cell. By the forces that set off that motion, the phonons' mean energy is 32 meV, and so the Huang–Rhys factor is 5.0. That makes the band 0.17 eV wide at half its height in the cold, and 0.22 eV at 300 K. The two states' parabolas cross 2.4 eV up, which is the classical barrier to capture without light. Any error in HSE06's gap passes into these energies. Stiff modes rule the phonons' mean energy, so the Huang–Rhys factor is a lower bound. This isn't the light of a transition within Fe's own d or f shells, which wasn't calculated. In our tests in GaN, this method's emission peaks were 0.15 to 0.9 eV too low.", "With the Fermi level less than 0.96 eV below the conduction-band bottom its energy is below zero, so it would form until it had pushed the Fermi level back.", "The size correction reaches 1.7 eV, so the energy at a charge of −3 is less sure. Only the nearest neighbours are listed, so longer bonds may be left out.", "The remaining notes are on the crystal's structure and ground state.", "Learned potentials relaxed some other structures of this formula and put them higher, and DFT didn't calculate them, so one may still be lower."]}, "run_times": {"this_property": ["Our DFT code, r²SCAN single point (8 atoms, 60 k-points): 22 s on 4 vCPUs (Intel Xeon).", "Our DFT code, HSE06 single point with band energies (8 atoms, 60 k-points, bands at 4 k-points): 75 s on 16 vCPUs (Intel Xeon).", "Our DFT code, r²SCAN single point with band energies (8 atoms, 5×5×5 k-mesh, bands at 4 k-points): 6 s on 4 vCPUs (AMD EPYC).", "Our DFT code, r²SCAN DFPT Γ-point phonons, permittivity and Born charges with their ground state (8 atoms, 100 k-points, further k-points of its own for the field's response): 90 s on 16 vCPUs (Intel Xeon).", "pydefect, finite-size charge corrections, 28 runs: 1 to 3 s each on 4 vCPUs, summing to 57 s.", "Its runs, timed or not, include those on the perfect crystal, and any on an element, but not those behind its hull of competing phases."]}}